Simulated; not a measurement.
{"formula": "InAl2As3", "space_group": "Cc", "property": "self-trapping of a carrier as a small polaron", "of": {"carrier": "hole"}, "method": {"name": "r²SCAN+rVV10 supercell at one k-point, searched from several distortions in PBEsol, with the carrier's self-interaction avoided by taking its energy from an orbital of the distorted, neutral cell and its forces from a run with a twentieth of it", "program": "VASP 6.6.1, with our DFT code for the permittivities", "known_error": "In 34 cases in oxides and halides, of which only three were free holes, it agreed with measurement on whether a carrier traps itself."}, "notes": ["A starting distortion around a single atom was calculated for As, and for no other element.", "Only a few of the crystal's bonds and sites were distorted, so a trap elsewhere isn't ruled out.", "The remaining notes are on the crystal's structure and ground state.", "The gap in r²SCAN+rVV10 is typically 20 to 30% too narrow, by our tests."], "structure": {"cell": {"a": 7.094, "b": 12.304, "c": 7.09, "beta": 109.35}, "sites": [["In", "4a", 0, 0.0862, 0], ["Al", "4a", 0.0007, 0.2534, 0.5007], ["Al", "4a", 0.0006, 0.4172, 1], ["As", "4a", 0.1075, 0.4178, 0.3675], ["As", "4a", 0.1329, 0.2605, 0.8693], ["As", "4a", 0.1367, 0.0926, 0.3901]], "relaxed_in": "r²SCAN+rVV10", "starting_structure": "a calculated one from the Alexandria database"}, "values": {"trapping_energy_eV": 0.0}, "ground_state": {"method": "r²SCAN+rVV10", "program": "our DFT code", "energy_above_hull_meV_per_atom": 3, "magnetic_order": "none"}, "notes_on_the_results": {"notes": ["The supercell has 48 atoms, and its images lie 10.8 Å apart. In that cell, at one mean-value k-point, away from Γ, VASP relaxed three starting distortions with PBEsol, in which none bound the hole, and then the likeliest of them with r²SCAN+rVV10. In r²SCAN+rVV10, at that k-point, the undistorted cell's highest filled orbital is 83% on As and 12% on In, counting only what lies within spheres about the atoms.", "No self-trapped hole was found. From the likeliest starting structure it spread too far to count as localised in both functionals, even when the forces that it exerts on the atoms were artificially increased. So the trapping energy is given as 0. A large polaron, wider than the cell, isn't ruled out."]}, "run_times": {"this_property": ["Our DFT code, r²SCAN single point, 2 runs (12 atoms): 22 s (36 k-points) and 24 s (135 k-points) on 4 vCPUs.", "Our DFT code, r²SCAN single point with band energies, 2 runs (12 atoms, 36 k-points): 27 s (bands at 21 k-points) and 30 s (bands at 64 k-points) on 4 vCPUs (Intel Xeon).", "Our DFT code, r²SCAN DFPT Γ-point phonons, permittivity and Born charges with their ground state (12 atoms, 60 k-points, 6×6×6 k-mesh for the density and further k-points of its own for the field's response): 10 min on 4 vCPUs (Intel Xeon 6975P-C)."]}}